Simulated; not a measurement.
{"formula": "Sb2O3", "space_group": "Pccn", "property": "point defect", "of": {"defect": "Mg on Sb's site"}, "method": {"name": "HSE06 supercell at one k-point, with the atoms held where r²SCAN left them after a search in PBEsol, and corrected for its size", "program": "VASP 6.6.1, with our DFT code for the band gap and the permittivities, and pydefect 0.10.1 for the correction", "known_error": "Only two deep acceptors' levels were checked, which were 0.06 and 0.13 eV deeper than measured; it binds localised holes less deeply than our study in r²SCAN, by up to 2 eV in the widest gaps."}, "notes": ["Only the nearest neighbours are listed, so longer bonds may be left out.", "The remaining notes are on the crystal's structure and ground state.", "The gap in r²SCAN is typically 20 to 30% too narrow, by our tests."], "caution": "Some of these results are doubtful; see the notes after them.", "structure": {"cell": {"a": 5.029, "b": 12.519, "c": 5.438}, "sites": [["Sb", "8e", 0.0465, 0.1274, 0.1786], ["O", "4c", 0.25, 0.25, 0.5247], ["O", "8e", 0.152, 0.0592, 0.8567]], "relaxed_in": "r²SCAN", "starting_structure": "a measured one from the Crystallography Open Database"}, "values": {"host_band_gap_eV": 3.19, "stable_charges": [0, -1], "further_charges_may_be_stable": true, "transition_levels": [{"charges": "0/-1", "above_valence_band_eV": null, "below_conduction_band_eV": null}]}, "ground_state": {"method": "r²SCAN", "program": "our DFT code", "energy_above_hull_meV_per_atom": 0, "magnetic_order": "none"}, "notes_on_the_results": {"notes": ["Charges from +1 to −1 were calculated, in a supercell of 80 atoms whose images lie 10.9 Å apart. There, at one mean-value k-point, away from Γ, VASP relaxed nine defect structures with PBEsol, and then, with r²SCAN, the best at each charge that the defect held. A relaxation stops, often at its first step in the second functional, once it is predicted to gain under 4 meV more in the first or 8 meV in the second, and that gain is counted. One that runs out of steps may have up to 50 meV left. The size correction (after Kumagai and Oba) uses a static permittivity taken as 13 to over 200 by axis. In our DFT code's perturbation theory with r²SCAN a polar vibration is too near zero in frequency to fix the permittivity, and that vibration is taken as real and very soft.", "VASP then ran HSE06 on two of the defect's structures and on the perfect cell, with the atoms held. Those are the states that were stable in r²SCAN or might become so, and the hybrid hasn't tested any other charge. The valence-band top is the perfect cell's highest level, moved by r²SCAN's step from its k-point to the true top, and the gap of 3.2 eV is HSE06's by our DFT code. These values leave out spin–orbit coupling, which hardly changes the ground state's gap.", "As the Fermi level rises through the gap, the defect's charge goes from 0 to −1. (0/−1) isn't settled: at a charge of 0, the study in r²SCAN, with self-interaction taken out, traps its hole, and the hybrid binds it less than that study does, and by under 0.6 eV if at all, on a structure from that study. It isn't known whether the defect can turn positive.", "Counting from the valence-band top, the study from r²SCAN's energies, in the same gap, has (0/−1) at 0.39 eV. That study's energy at a charge of 0 isn't plain r²SCAN's, whose self-interaction tends to spread a carrier. The trapped hole's energy is taken from its orbital, as calculated in the same structure without that carrier.", "At a charge of −1, it has 4 O at 1.95 to 2.15 Å, where Sb had 3 O at 1.99 to 2.03 Å, and lies 0.4 Å off the site.", "With self-interaction taken out, the study in r²SCAN traps a hole 0.39 eV from the valence-band top, at a charge of 0. Methods can differ by half an eV or more on such a carrier, even on one structure.", "These further numbers aren't settled. A state at a charge of 0 isn't counted, since a carrier is bound less than in r²SCAN with its self-interaction taken out. If it is counted, then by HSE06's own states, at 0 and −1, (0/−1) lies 0.08 eV above the valence-band top. The energy of so spread a hole depends on the cell. At its one k-point, the perfect crystal's highest filled level lies 0.15 eV below the valence-band top, and the hole gains up to 0.10 eV by exchange with itself.", "No starting structure put a second hole into the first one's distortion, so a state with two may lie lower than any here, which would deepen its level or add one.", "HSE06 often makes so wide a gap too narrow, by a few tenths of an eV or, in the widest, by over 2 eV, so levels may lie further from one edge or both than is given, and one just inside the true gap may be missed.", "Another form of this crystal is 2 meV per atom lower, so this one may be unstable to a distortion that this supercell can't hold.", "The remaining notes are on the crystal's structure and ground state.", "The crystal's relaxation moved far from the starting structure."]}, "run_times": {"this_property": ["Our DFT code, r²SCAN single point, 2 runs (20 atoms): 8 s (36 k-points) and 15 s (120 k-points) on 4 vCPUs (AMD EPYC).", "Our DFT code, HSE06 single point (20 atoms, 36 k-points): 53 s on 16 vCPUs (AMD EPYC).", "Our DFT code, r²SCAN single point with band energies (20 atoms, 64 k-points, bands at 4 k-points): 12 s on 4 vCPUs (AMD EPYC).", "Our DFT code, r²SCAN DFPT Γ-point phonons, permittivity and Born charges with their ground state (20 atoms, 48 k-points, further k-points of its own for the field's response): 69 s on 16 vCPUs (AMD EPYC).", "Our DFT code, r²SCAN DFPT Γ-point phonons with their ground state (20 atoms, 160 k-points): 1.7 min on 16 vCPUs (AMD EPYC).", "pydefect, finite-size charge corrections, 17 runs: 4 to 6 s each on 4 vCPUs, summing to 78 s.", "Its runs, timed or not, include those on the perfect crystal, and the semilocal search for the defect's structures."]}}